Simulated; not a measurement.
{"formula": "ZnGeP2", "space_group": "I-42d", "property": "the elastic constants, and the bulk, shear and Young's moduli", "method": {"name": "small strains, starting from the crystal as relaxed in MS2", "program": "VASP 6.6.1", "run_in": "MS2", "as_run": ["VASP strained the relaxed crystal, in MS2."], "in_general": "The cell is strained slightly along each independent direction, its atoms are relaxed, and the elastic constants are read from the stresses, in the ground state's own method and magnetic order. The moduli are Hill's means for a dense polycrystal at 0 K. They say how a perfect crystal gives at first, and nothing of when it yields or breaks. Our DFT code, VASP or ABINIT gives the forces and stresses, and our own scripts fit the constants to them. Outside our DFT code they also relax the atoms, and they correct VASP's stress for its cutoff."}, "notes": ["VASP strained the relaxed crystal, in MS2."], "structure": {"cell": {"a": 5.433, "c": 10.696}, "sites": [["Zn", "4a", 0, 0, 0], ["Ge", "4b", 0, 0, 0.5], ["P", "8d", 0.2559, 0.25, 0.125]], "relaxed_in": "MS2", "starting_structure": "a measured one from the Crystallography Open Database"}, "values": {"bulk_modulus_in_GPa": 88, "shear_modulus_in_GPa": 55, "Young's_modulus_in_GPa": 137}, "notes_on_the_results": {"notes": ["Elastic constants in GPa (atoms relaxed under strains of about 1%, x along a and y in the plane of a and b): C₁₁ = 139, C₁₂ = 61.9, C₁₃ = 63.7, C₃₃ = 139, C₄₄ = 71.2, C₆₆ = 70.6.", "A polycrystal, by Hill's mean: bulk modulus 88.3 GPa, shear modulus 55.1 GPa, Young's modulus 137 GPa, Poisson's ratio 0.24."]}, "run_times": {"this_calculation": ["The learned potential PET-OMat, finite-difference Hessian to precondition DFT's relaxation, 4 runs (8 atoms): 9 to 16 s each on 4 vCPUs (Intel Xeon), summing to 49 s.", "VASP, MS2 relaxation in a fixed cell for the elastic constants, 4 runs (8 atoms, 147 k-points, 3 steps): 3.8 to 4.6 min each on 16 vCPUs, summing to 16 min.", "Together these used 4.3 vCPU-hours."]}}